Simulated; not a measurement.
{"formula": "CsCo2AsBr8", "space_group": "R-3", "property": "orbital make-up of the electronic states", "method": {"name": "r²SCAN+U+rVV10 (U = 2.3 eV on Co), with Löwdin's projections of the states", "program": "our DFT code", "known_error": "In our tests on eleven compounds of Cr to Ni, VASP's U, which acts on other orbitals than our DFT code's, gave the d states 1 to 9 points more of the valence edge, in one made the lowest empty state another band's, and moved the d states' centre up by up to 0.4 eV and the anion's p down by up to 0.6 in the five where those were compared, while another choice of orbitals often changes a share by 10 to 60% of itself."}, "notes": ["Our DFT code projects the states on free atoms' orbitals, made orthogonal by Löwdin's method, and our own script averages over energy, so counts and shares are approximate.", "A shell's centre is the mean energy of the middle 80% of its filled states, over all its element's atoms, and its marks are the means around their 10% and 90% points. Its count includes its share of the bonds, so a formally empty shell has one too.", "Energies are from the valence-band top, and states are counted down to −12 eV, or −17 for Cs 5p, As 4s, As 4p and Br 4p. A shell may have gaps between its marks, so its centre is a mean and needn't be a level. Weight in a distant band can pull a mark far out, and the centre too.", "The U lowers the filled states of the shell that it acts on and raises the empty ones, so these figures depend on its size.", "The shares of the highest filled and the lowest empty state are means over any states that are degenerate with them. Those within 0.3 eV can differ, since a flatter band nearby can outweigh that state.", "The rest of the states lies in shells that aren't named, such as most elements' outer s, or in no orbital, as between the atoms. Most metals' empty p shells aren't projected on, so their neighbours' counts and shares take in part of that weight.", "The empty d shell of Cs isn't projected on, so the other atoms' shares take in part of that weight.", "These states are calculated without spin–orbit coupling, which would split Br 4p and Cs 5p.", "The remaining notes are on the crystal's structure and ground state.", "In our tests on five chlorides and bromides, the gap in r²SCAN with a U was up to 1.5 eV too narrow.", "r²SCAN+U+rVV10 can choose the wrong magnetic order, or give one to a crystal that really has none."], "caution": "The crystal's structure or ground state is in some doubt; see the notes after the results.", "values": {"filled_shells": {"Cs 5p": {"electrons_per_atom": 6.0, "centre_eV": -6.76, "lower_mark_eV": -6.9, "upper_mark_eV": -6.7}, "Co 3d": {"electrons_per_atom": 7.3, "centre_eV": -3.48, "lower_mark_eV": -5.1, "upper_mark_eV": -1.0}, "As 4s": {"electrons_per_atom": 2.0, "centre_eV": -9.8, "lower_mark_eV": -14.4, "upper_mark_eV": -1.1}, "As 4p": {"electrons_per_atom": 2.4, "centre_eV": null, "lower_mark_eV": null, "upper_mark_eV": -2.5}, "Br 4p": {"electrons_per_atom": 5.4, "centre_eV": -1.86, "lower_mark_eV": -4.2, "upper_mark_eV": -0.4}}, "shares_within_0.3_eV_of_the_valence_band_top_percent": {"Br 4p": 86, "Co 3d": 10, "As 4s": 2, "the rest": 1}, "shares_within_0.3_eV_of_the_conduction_band_bottom_percent": {"Co 3d": 53, "As 4p": 22, "Br 4p": 17, "the rest": 8}, "shares_of_the_highest_filled_state_percent": {"Br 4p": 91, "Co 3d": 8, "the rest": 1}, "shares_of_the_lowest_empty_state_percent": {"Co 3d": 54, "As 4p": 20, "Br 4p": 16, "the rest": 9}}, "structure": {"cell": {"a": 6.634, "c": 28.667}, "sites": [["Cs", "3a", 0, 0, 0], ["Co", "6c", 0, 0, 0.2448], ["As", "3b", 0, 0, 0.5], ["Br", "6c", 0, 0, 0.3265], ["Br", "18f", 0.0209, 0.3368, 0.5537]], "relaxed_in": "r²SCAN+U+rVV10 (U = 2.3 eV on Co)", "starting_structure": "a calculated one from the Alexandria database"}, "ground_state": {"method": "r²SCAN+U+rVV10", "program": "our DFT code", "energy_above_hull_meV_per_atom": 83, "magnetic_order": "antiferromagnetic"}, "notes_on_the_results": {"notes": ["Part of As 4p lies far down, among the s bands, which pull its lower mark down to −12.2 eV, and can pull its centre too, which comes out at −4.81 eV, so neither is given as a value.", "The highest energy at which Cs 5p holds most of the states is −6.66 eV, and the next band begins 1.50 eV above that.", "The remaining notes are on the crystal's structure and ground state.", "The electrons with a U may settle in several states, and this is the lowest that a search found in this cell."]}, "run_times": {"this_property": ["Our DFT code, r²SCAN+U+rVV10 single point with density of states (12 atoms, 5×5×5 k-mesh, 10×10×10 k-mesh for the density of states, spin-polarised): 2.4 min on 16 vCPUs (Intel Xeon)."]}}